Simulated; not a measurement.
{"formula": "Ca2FeIrO6", "space_group": "C2/m", "property": "band gap", "method": {"name": "HSE06, without phonons or spin–orbit coupling", "program": "dft", "known_error": "In our tests HSE06 and r²SCAN disagreed on which magnets are half-metals, as on Co₂MnSi and Co₂FeSi, and we have no test of one spin's gap against measurement."}, "notes": ["HSE06 exaggerates a metal's splitting of the spins, and can make a half-metal of one that really has no such gap, or no moments.", "The calculation keeps the crystal's symmetry, so it could miss a gap that needs orbitals or charges to order, or atoms to pair.", "Spin–orbit coupling, which is left out, can open a gap in a partly filled 4d or 5d shell.", "An atomic sphere holds only a third to three quarters of a 4d or 5d ion's spin.", "The remaining notes are on the crystal's structure and ground state.", "The magnetic orders were compared without spin–orbit coupling, which is strong on Ir, and can change which is lowest.", "r²SCAN+U can choose the wrong magnetic order, or give one to a crystal that really has none."], "caution": "Some of these results are doubtful; see the notes after them.", "values": {"band_gap_eV": 0.0, "gap_of_one_spin_eV": 4.41, "sizes_of_the_largest_moments_within_atomic_spheres_μB": {"Fe": 4.01, "Ir": 0.97, "O": 0.22}}, "structure": {"cell": {"a": 9.413, "b": 5.453, "c": 5.492, "beta": 125.47}, "sites": [["Ca", "4i", 0.2496, 0, 0.7341], ["Fe", "2a", 0, 0, 0], ["Ir", "2d", 0, 0.5, 0.5], ["O", "4i", 0.2539, 0, 0.1597], ["O", "8j", 0.052, 0.2516, 0.3051]], "relaxed_in": "r²SCAN+U (U = 2.5 eV on Fe)", "starting_structure": "a calculated one from the Alexandria database"}, "ground_state": {"method": "r²SCAN+U", "program": "dft", "energy_above_hull_meV_per_atom": 25, "band_gap_eV": 0.0, "band_gap_with_spin_orbit_eV": 0.0, "magnetic_order": "ferromagnetic"}, "notes_on_the_results": {"notes": ["It is a half-metal in HSE06: the majority spin has a gap of 4.41 eV, with the Fermi level about 0.7 eV above the gap's lower edge.", "HSE06's state is the lower of two that were found with the d or f orbitals filled differently, by 2 meV per atom.", "In r²SCAN+U it is a half-metal too.", "The remaining notes are on the crystal's structure and ground state.", "Another structure of this formula, one from the Materials Project in space group P2_1/c, lies 21 meV per atom below the crystal.", "The crystal comes out as a metal with its U, which suits insulators: a U favours moments, and an order of charges or orbitals that would open a gap can be missed."]}, "run_times": {"this_property": ["HSE06 single point with band energies, 2 runs (10 atoms, 5×5×5 k-mesh, bands at 13 k-points, spin-polarised): 54 to 77 s each on 16 vCPUs (AMD EPYC).", "PBEsol+U single point, 6 runs (10 atoms, 3×3×3 k-mesh, spin-polarised): 9 to 26 s each on 4 vCPUs (AMD EPYC), summing to 73 s.", "PBEsol+U search for the lowest filling of the orbitals (10 atoms, 3×3×3 k-mesh, spin-polarised, light settings): 2.6 min on 4 vCPUs (AMD EPYC).", "Together these used 50 vCPU-minutes."]}}